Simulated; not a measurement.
{"formula": "MgPt9Ga2", "space_group": "P4/mmm", "property": "Bader charges", "method": {"name": "r²SCAN, with Bader's analysis of the density", "program": "our DFT code", "known_error": "In our tests on over 100 crystals, our DFT code's and VASP's mean charges of an element differed by 0.01 e in the median, and by about 0.3 e at most, in perchlorates, where our DFT code's match a calculation with all the electrons."}, "notes": ["Sites are numbered by element in the order of the structure's list, and are given only where an element's atoms differ by 0.05 e or more.", "A Bader charge is not an oxidation state: in a salt it's usually smaller, and in an alloy it also counts how the atoms share the space.", "Our own script averages the atoms' charges, and gives any maximum of the density on a bond between two like atoms of a non-metal or metalloid to those atoms.", "Electrons between the atoms, as in an electride, count as an atom's unless the density has a maximum there.", "The values leave out spin–orbit coupling."], "values": {"mean_charges_e": {"Mg": 1.66, "Pt": -0.4, "Ga": 0.99}, "charges_of_unlike_sites_e": {"Pt1": -0.54, "Pt2": -0.33, "Pt3": -0.33, "Pt4": -0.44}, "mean_basin_volumes_Å3": {"Mg": 4.9, "Pt": 17.2, "Ga": 10.2}}, "structure": {"cell": {"a": 3.915, "c": 11.743}, "sites": [["Mg", "1a", 0, 0, 0], ["Pt", "1c", 0.5, 0.5, 0], ["Pt", "2e", 0, 0.5, 0.5], ["Pt", "2h", 0.5, 0.5, 0.3345], ["Pt", "4i", 0, 0.5, 0.1688], ["Ga", "2g", 0, 0, 0.334]], "relaxed_in": "r²SCAN", "starting_structure": "a calculated one, made by putting other elements into a structure from the Materials Project or the Crystallography Open Database and relaxing it with the learned potential PET-OMat"}, "ground_state": {"method": "r²SCAN", "program": "our DFT code", "energy_above_hull_meV_per_atom": 14, "magnetic_order": "none"}, "run_times": {"this_property": ["Our DFT code, r²SCAN single point with Bader charges (12 atoms, 486 k-points): 37 s on 4 vCPUs (AMD EPYC)."]}}